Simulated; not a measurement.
{"formula": "Y2Cu3In5", "space_group": "Ibam", "property": "electric field gradients and quadrupole couplings", "method": {"name": "r²SCAN", "program": "dft", "known_error": "In our tests on 74 crystals, 83 quadrupole couplings of various elements lay typically 10% from the measured ones, and within 25% four times in five, though small ones can be far off."}, "notes": ["The gradients are for atoms at rest. Vzz is the tensor's principal value of largest size. A coupling is the size of eQVzz/h, for the isotope's tabulated quadrupole moment Q (Stone, IAEA, INDC(NDS)-0833, 2021). A site's number counts its element's sites in the structure's order.", "Spin–orbit coupling is left out, which can move the gradients at and beside In. In our tests it moved some heavy elements' by next to nothing, and Bi's in Bi₂Se₃ by over half."], "caution": "Some of these results are doubtful; see the notes after them.", "values": {"sites": {"Y": {"Vzz_1e21_V_per_m2": 3.45, "asymmetry": 0.17}, "Cu1": {"Vzz_1e21_V_per_m2": 0.58, "asymmetry": 0.14, "Vzz_axis": "along b", "isotope": "63Cu", "quadrupole_coupling_size_MHz": 3.09, "highest_NQR_line_MHz": 1.55}, "Cu2": {"Vzz_1e21_V_per_m2": 0.54, "asymmetry": 0.14, "Vzz_axis": "at 41° to its shortest bond (to In)", "isotope": "63Cu", "quadrupole_coupling_size_MHz": 2.87, "highest_NQR_line_MHz": 1.44}, "In1": {"Vzz_1e21_V_per_m2": -2.65, "asymmetry": 0.96, "isotope": "115In", "quadrupole_coupling_size_MHz": 49.5, "highest_NQR_line_MHz": 7.6}, "In2": {"Vzz_1e21_V_per_m2": -7.79, "asymmetry": 0.46, "isotope": "115In", "quadrupole_coupling_size_MHz": 145, "highest_NQR_line_MHz": 23.8}, "In3": {"Vzz_1e21_V_per_m2": -8.35, "asymmetry": 0.4, "isotope": "115In", "quadrupole_coupling_size_MHz": 156, "highest_NQR_line_MHz": 25.6}}}, "structure": {"cell": {"a": 11.092, "b": 12.324, "c": 6.202}, "sites": [["Y", "8j", 0.2406, 0.3612, 0], ["Cu", "4a", 0, 0, 0.25], ["Cu", "8j", 0.125, 0.6323, 0], ["In", "4b", 0.5, 0, 0.25], ["In", "8g", 0, 0.2401, 0.25], ["In", "8j", 0.155, 0.0976, 0]], "relaxed_in": "r²SCAN", "starting_structure": "a guess, made by putting other elements into a known structure and scaling its cell"}, "ground_state": {"method": "r²SCAN", "program": "dft", "energy_above_hull_meV_per_atom": 75, "magnetic_order": "none"}, "notes_on_the_results": {"notes": ["At Cu1, a coarser mesh of k-points changes the gradient by 17%.", "At Cu2, a coarser mesh of k-points changes the gradient by 9%.", "By Löwdin's projections, Cu1's d orbitals hold 9.75 electrons, and dxy + dx²−y² − (dxz + dyz)/2 − dz² is −0.01, with z along the axis of Vzz; Cu2's d orbitals hold 9.73 electrons, and dxy + dx²−y² − (dxz + dyz)/2 − dz² is −0.01, with z along the axis of Vzz. These counts move charge from anions to cations, so they compare only between sites with like neighbours, and to about 0.03 electron. A positive imbalance makes Vzz more positive, but uneven p orbitals, which aren't counted, often outweigh it.", "At Y, In1, In2 and In3, a coarser mesh of k-points may change the gradient by up to a quarter, or by 0.04 × 10²¹ V/m² where it is small.", "Where the asymmetry is near 1, Vzz's sign and axis say little."]}, "run_times": {"this_property": ["r²SCAN single point with electric field gradients, 2 runs (20 atoms): 24 s (256 k-points) and 72 s (500 k-points) on 16 vCPUs (Intel Xeon).", "r²SCAN single point (20 atoms, 256 k-points): 54 s on 16 vCPUs (Intel Xeon).", "Together these used 40 vCPU-minutes."]}}